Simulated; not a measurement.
{"formula": "CaCe2RhPt2Pb3", "space_group": "Amm2", "property": "magnetic ground state among collinear orders", "method": {"name": "r²SCAN", "program": "dft", "known_error": "On compounds of Ce, Yb and the actinides in our tests, it told rightly whether a magnet has a net moment or is an antiferromagnet in 29 of 41, and gave moments to 30 of 43 that have no magnetic order. Its competing phases and elements may have used any of our builds. Put on one zero, their energies agreed within 0.13 meV per atom in nine of ten, but about one magnetic run in fifty ended in another state."}, "notes": ["The moments are spins alone, and a site's is that within a sphere whose radius is about 0.4 of its atom's shortest bond.", "The values with spin–orbit coupling rest on a further run, with no atom moved and the spins started along c. All the others leave it out. A small change in Ce's spin doesn't show that the coupling matters little.", "r²SCAN leaves the 4f electron of trivalent Ce at the Fermi level, which can make an insulator a metal. A partly filled 4f shell has several states in r²SCAN, and a calculation can end in one that is up to 0.1 eV per atom above the lowest.", "r²SCAN can give a metal moments that are too large, or that the real one lacks, and can choose the wrong order.", "The moment on Ce is the spin alone, without the orbital moment, which opposes the spin and is usually larger."], "caution": "Some of these results are doubtful; see the notes after them.", "structure": {"cell": {"a": 3.965, "b": 13.637, "c": 7.832}, "sites": [["Ca", "2a", 0, 0, 0], ["Ce", "4d", 0, 0.2057, 0.3884], ["Rh", "2a", 0, 0, 0.5853], ["Pt", "4e", 0.5, 0.1733, 0.0993], ["Pb", "2b", 0.5, 0, 0.3278], ["Pb", "4e", 0.5, 0.1237, 0.7257]], "relaxed_in": "r²SCAN", "starting_structure": "a calculated one from the Open Quantum Materials Database"}, "values": {"magnetic_order": "antiferromagnetic", "kind_of_order_is_decided_in_this_method": false, "net_moment_μB_per_formula_unit": 0.0, "site_moments_μB": {"Ce": [0.9, -0.9]}, "with_spin_orbit": {"sizes_of_spin_moments_μB": {"Ce": 0.87}}, "without_it_on_the_same_k_points": {"sizes_of_spin_moments_μB": {"Ce": 0.9}}, "list_of_orders": [{"order": "spins opposed in none of the Ce–Ce pairs at 3.97 Å, half at 4.10 Å and all at 5.61 Å", "energy_meV_per_magnetic_atom": -0.7}, {"order": "the ground state's order (spins opposed in none of the Ce–Ce pairs at 3.97 Å, none at 4.10 Å and all at 5.61 Å)", "energy_meV_per_magnetic_atom": -0.7}, {"order": "spins opposed in none of the Ce–Ce pairs at 3.97 Å, half at 4.10 Å and none at 5.61 Å", "energy_meV_per_magnetic_atom": -0.5}, {"order": "spins opposed in all of the Ce–Ce pairs at 3.97 Å, none at 4.10 Å and none at 5.61 Å", "energy_meV_per_magnetic_atom": -0.1}, {"order": "parallel spins", "energy_meV_per_magnetic_atom": 0}]}, "ground_state": {"method": "r²SCAN", "program": "dft", "energy_above_hull_meV_per_atom": 0}, "notes_on_the_results": {"notes": ["By their coarse meshes of k-points, the list's energies can be several meV off.", "The magnetic order is undecided, since the lowest states are too close to rank with confidence. One of them has a net moment of 1.8 μB per formula unit, and the values are for another. Spins are parallel out to 4.10 Å, and opposed in all of the Ce–Ce pairs at 5.61 Å and in none at 5.70 Å. The spins form (010) layers 1.2 to 5.6 Å apart, two up and two down.", "This is the lowest state found from 13 collinear starts. The list's distances and energies, per Ce, are from rougher runs with fewer k-points, on the structure relaxed from parallel spins. With the full k-points, and relaxed only where that promised a gain, this state lies 0.7 meV per Ce below parallel spins. Relaxing this order promised next to no gain, so its structure is the one to which the parallel start relaxed. The order that is lowest in the list ends 0.2 meV per Ce above this one. The list leaves out further states, from 0.0 up."]}}